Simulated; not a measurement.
{"formula": "Nb3V8Au", "space_group": "P3m1", "property": "relaxed structure and formation energy", "method": {"name": "r²SCAN", "program": "our DFT code", "known_error": "On magnetic metals in our tests, it missed measured formation enthalpies by 0.08 eV per atom and volumes by 2% on average. Its competing phases and elements may have used any of our builds. Put on one zero, their energies agreed within 0.13 meV per atom in nine of ten, but about one magnetic run in fifty ended in another state."}, "notes": ["A learned potential took the relaxation's first steps, and DFT finished it. No distortion of lower symmetry was looked for, except any that an order of spins or orbitals brings, so the crystal may be unstable against one.", "The values with spin–orbit coupling rest on a further run, with no atom moved and the spins started along c. All the others leave it out. In our tests on six compounds, our DFT code and VASP differed by 0.01 eV per atom on average in the coupling's effect on the formation energy.", "The hull is built from a list of measured and predicted phases of these elements, in the same method. Most of those were relaxed by a learned potential and then loosely by DFT, which in a few left the potential's cell as it was.", "In our tests the cohesive energies of 22 transition metals missed by 0.4 eV per atom on average, and a compound carries its elements' errors in proportion.", "The states at the Fermi level are averaged over about 0.1 eV.", "A label such as Nb1 counts that element's sites, in the structure's order.", "The formation energy is relative to bcc Nb, bcc V and fcc Au.", "Our list of phases has no other structure of this formula, so none was compared.", "r²SCAN can give a metal moments that are too large, or that the real one lacks, and can choose the wrong order."], "caution": "Some of these results are doubtful; see the notes after them.", "values": {"formation_energy_eV_per_atom": -0.011, "energy_above_hull_meV_per_atom": 73, "cohesive_energy_eV_per_atom": 5.02, "band_gap_eV": 0.0, "states_at_fermi_level_per_eV_per_atom": 1.01, "unenhanced_sommerfeld_coefficient_mJ_per_K2_per_mol_of_atoms": 2.38, "density_g_per_cm3": 8.18, "volume_Å3_per_atom": 14.93, "magnetic_order": "ferromagnetic", "kind_of_order_is_decided_in_this_method": false, "net_moment_μB_per_formula_unit": 1.01, "formation_energy_with_spin_orbit_eV_per_atom": -0.021, "band_gap_with_spin_orbit_eV": 0.0, "states_at_fermi_level_with_spin_orbit_per_eV_per_atom": 1.0, "dimensions_of_bonding": 3, "is_polar": true, "nearest_neighbours_Å": {"V–V": 2.46, "Nb–V": 2.91, "V–Au": 2.91}, "neighbours": {"Nb1": "12 V (3 at 2.93, 6 at 2.94 and 3 at 2.95 Å), 1 Nb at 3.06 Å and 3 Au at 3.08 Å", "Nb2": "12 V (3 at 2.91, 6 at 2.95 and 3 at 2.96 Å) and 4 Nb (1 at 3.06 and 3 at 3.08 Å)", "Nb3": "12 V (3 at 2.94 and 9 at 2.95 Å), 3 Nb at 3.08 Å and 1 Au at 3.08 Å", "V1": "6 V (3 at 2.50 and 3 at 2.53 Å) and 6 Nb (3 at 2.95 and 3 at 2.96 Å) [icosahedron]", "V2": "6 V (3 at 2.48 and 3 at 2.54 Å), 3 Nb at 2.95 Å and 3 Au at 2.95 Å [icosahedron]", "V3": "6 V (1 at 2.48, 4 at 2.52 and 1 at 2.53 Å), 1 Au at 2.91 Å and 5 Nb (3 at 2.94 and 2 at 2.95 Å) [icosahedron]", "V4": "6 V at 2.46 to 2.57 Å, 4 Nb (1 at 2.91, 1 at 2.93 and 2 at 2.95 Å) and 2 Au at 2.96 Å [icosahedron]", "Au": "12 V (3 at 2.91, 3 at 2.95 and 6 at 2.96 Å) and 4 Nb at 3.08 Å"}, "lowest_mixture_of_other_formulas": [{"formula": "NbV2", "space_group": "P6_3/mmc", "share_of_atoms": 0.688, "formation_energy_eV_per_atom": -0.063, "structure_is_by_analogy": true}, {"formula": "V3Au", "space_group": "Pm-3n", "share_of_atoms": 0.278, "formation_energy_eV_per_atom": -0.121, "structure_is_from": "the Materials Project"}, {"formula": "Nb3Au2", "space_group": "I4/mmm", "share_of_atoms": 0.035, "formation_energy_eV_per_atom": -0.193, "structure_is_from": "the Materials Project"}], "energy_above_that_mixture_meV_per_atom": 73}, "structure": {"cell": {"a": 5.037, "c": 8.158}, "sites": [["Nb", "1a", 0, 0, 0], ["Nb", "1a", 0, 0, 0.3746], ["Nb", "1b", "1/3", "2/3", 0.4979], ["V", "1c", "2/3", "1/3", 0.4398], ["V", "1c", "2/3", "1/3", 0.9389], ["V", "3d", 0.5, 0.5, 0.1853], ["V", "3d", 0.8369, 0.1631, 0.6861], ["Au", "1b", "1/3", "2/3", 0.8757]], "relaxed_in": "r²SCAN", "before_relaxation": {"source": "a calculated one from the Alexandria database", "space_group": "P3m1", "cell": {"a": 5.061, "c": 8.185}, "sites": [["Nb", "1a", 0, 0, 0], ["Nb", "1a", 0, 0, 0.3746], ["Nb", "1b", "1/3", "2/3", 0.4977], ["V", "1c", "2/3", "1/3", 0.4397], ["V", "1c", "2/3", "1/3", 0.9394], ["V", "3d", 0.4997, 0.5003, 0.1851], ["V", "3d", 0.8371, 0.1629, 0.6869], ["Au", "1b", "1/3", "2/3", 0.8753]]}}, "notes_on_the_results": {"notes": ["Another state ties with parallel spins, which are shown by convention.", "The magnetic order is undecided, since the lowest states are too close to rank with confidence."]}, "run_times": {"relaxation_and_ground_state": ["The learned potential PET-OMat, first guess at the structure, which DFT may not use (12 atoms): 13 s on 4 vCPUs (AMD EPYC).", "Our DFT code, r²SCAN single point, 9 runs (12 atoms): from 24 s (240 k-points, light settings) to 53 s (288 k-points, spin-polarised, light settings) on 4 vCPUs (Intel Xeon), summing to 6.6 min.", "Our DFT code, r²SCAN single point, 10 runs (spin-polarised): from 18 s (12 atoms, 240 k-points, light settings) to 2.4 min (24 atoms, 300 k-points) on 16 vCPUs, summing to 8.7 min.", "Our DFT code, r²SCAN relaxation, 3 runs: from 20 s (12 atoms, 288 k-points, 5 steps) to 4.3 min (24 atoms, 300 k-points, spin-polarised, 4 steps) on 16 vCPUs, summing to 5.0 min.", "Our DFT code, r²SCAN single point (12 atoms, 240 k-points, spin-polarised, light settings): 1.8 min on 4 vCPUs (Intel Xeon).", "Our DFT code, r²SCAN single point with band energies (12 atoms, 600 k-points, bands at 173 k-points, spin-polarised): 30 s on 16 vCPUs (AMD EPYC).", "Our DFT code, r²SCAN single point with density of states (12 atoms, 144 k-points, 1,152-point k-mesh for the density of states, spin-polarised): 40 s on 16 vCPUs (Intel Xeon).", "Our DFT code, r²SCAN+SOC single point with density of states (12 atoms, 144 k-points, 1,152-point k-mesh for the density of states): 1.7 min on 16 vCPUs (Intel Xeon).", "Together these used 5.0 vCPU-hours."]}}